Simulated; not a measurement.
{"formula": "CaCr2Al10", "space_group": "P4/nmm", "property": "surface energy and work function", "of": {"face": "(1 0 0)", "terminations": ["half a plane of Al, with 4 Al at 0.78 Å, CrAl at 1.64 Å, CrAl at 1.87 Å, 4 Al at 2.73 Å, 4 Al at 3.53 Å, Ca2Cr2Al2 at 4.98 Å, 4 Al at 6.43 Å, 4 Al at 7.23 Å, CrAl at 8.10 Å, CrAl at 8.32 Å, 4 Al at 9.19 Å, 4 Al at 9.99 Å and Ca2Cr2Al2 at 11.44 Å beneath it as cut", "half a plane of Al, with Ca2Cr2Al2 at 1.43 Å, 4 Al at 2.87 Å, 4 Al at 3.68 Å, CrAl at 4.54 Å, CrAl at 4.76 Å, 4 Al at 5.63 Å, 4 Al at 6.43 Å, Ca2Cr2Al2 at 7.88 Å, 4 Al at 9.33 Å and 4 Al at 10.13 Å beneath it as cut"]}, "method": {"name": "r²SCAN on a slab", "program": "dft", "known_error": "In our r²SCAN tests on four faces of Fe and Ni, work functions were 0.25 to 1.0 eV too low, and Fe's mean surface energy matched measurement; other magnets' are untested."}, "notes": ["The slab was started in the crystal's magnetic order, and no other was tried at the face.", "The surface stress is rough: in our test on one face of a metal, it went from 0.8 to 1.9 N/m with the mesh and the thickness.", "The moments are sizes, for each element's outermost atoms, however deep those lie. Each is within a sphere whose radius is about 0.4 of its atom's shortest bond, so a change in that bond at the face changes the value by that alone.", "The cut leaves half of one plane on each side, and a face that ends in a whole plane can have very different values.", "The cut breaks 26.9 Al–Al (2.64 to 3.05 Å), 14.9 Ca–Al (3.18 to 3.58 Å), 12.0 Cr–Al (2.56 to 2.78 Å) and 3.0 Ca–Cr (3.37 to 3.61 Å) bonds per nm², for the two new faces together.", "The slab's two sides differ, so its energy and stress are their means, and any pair of numbers is in the order of the terminations.", "The slab is bare and stoichiometric. A learned potential (PET-OMat) chose its cut and starting positions, from which r²SCAN relaxed it, with its middle held. A reconstruction may have been missed, and no other thickness was tried.", "The remaining notes are on the crystal's structure and ground state.", "r²SCAN puts the magnetic metals Cr, Fe and Co too low in energy beside many of their compounds, so one that has been made can seem unstable, most of all where that element is among its competing phases.", "r²SCAN can give a metal moments that are too large, or that the real one lacks, and can choose the wrong order."], "structure": {"origin_choice": 2, "cell": {"a": 12.91, "c": 5.185}, "sites": [["Ca", "2a", 0.75, 0.25, 0], ["Ca", "2c", 0.25, 0.25, 0.4873], ["Cr", "8i", 0.25, 0.5091, 0.7501], ["Al", "8g", 0.0753, 0.9247, 0], ["Al", "8h", 0.136, 0.864, 0.5], ["Al", "8i", 0.25, 0.0085, 0.2523], ["Al", "8j", 0.0758, 0.0758, 0.5183], ["Al", "8j", 0.1397, 0.1397, 0.9748]], "relaxed_in": "r²SCAN", "starting_structure": "a calculated one from the Materials Project", "slab": {"atoms": 52, "thickness_A": 12.9, "surface_cell": {"a": 5.19, "b": 12.91, "gamma": 90.0}}}, "values": {"mean_surface_energy_J_per_m2": 1.29, "work_function_eV": [4.18, 3.96], "mean_tensile_surface_stress_averaged_over_directions_N_per_m": 0.4, "outer_atoms_move_out_from_slab_middle_A": [{"Al": -0.15}, {"Al": -0.14}], "moment_within_spheres_of_topmost_atoms_μB": [{"Cr": 2.63}, {"Cr": 3.28}], "their_moment_within_spheres_in_the_crystal_μB": [{"Cr": 2.4}, {"Cr": 2.4}]}, "ground_state": {"method": "r²SCAN", "program": "dft", "energy_above_hull_meV_per_atom": 16, "magnetic_order": "antiferromagnetic"}, "notes_on_the_results": {"notes": ["Another cut of this face gives 1.24 J/m², as the mean of its two sides.", "The remaining notes are on the crystal's structure and ground state.", "Against the structure on which the magnetic orders were first compared, the lowest one's relaxation shifts atoms by up to 0.06 Å."]}, "run_times": {"this_property": ["The learned potential PET-OMat, first guess at the structure, which DFT may not use (52 atoms): 9 s on 4 vCPUs (AMD EPYC).", "The learned potential PET-OMat, screening and relaxations of candidate slabs, 5 runs: from 9 s (at most 96 atoms) to 5.7 min (at most 200 atoms, 8 faces) on 16 vCPUs (AMD EPYC), summing to 10 min.", "r²SCAN relaxation in a fixed cell, 6 runs (spin-polarised, cell with vacuum): from 78 s (52 atoms, 21 k-points, 4 steps) to 8.0 min (104 atoms, 14 k-points, 7 steps) on 16 vCPUs (AMD EPYC), summing to 25 min.", "r²SCAN single point, 9 runs (spin-polarised): from 1.8 min (52 atoms, 55 k-points, cell with vacuum) to 7.0 min (104 atoms, 22 k-points, cell with vacuum) on 16 vCPUs (AMD EPYC), summing to 34 min.", "Together these used 19 vCPU-hours.", "These runs were for 6 cuts of its faces together."]}}